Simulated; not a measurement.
{"formula": "MgTi3O6", "space_group": "R-3", "property": "Bader charges", "method": {"name": "r²SCAN+U (U = 1.4 eV on Ti), with Bader's analysis of the density", "program": "our DFT code", "known_error": "In our tests on over 100 crystals, our DFT code's and VASP's mean charges of an element differed by 0.01 e in the median, and by about 0.3 e at most, in perchlorates, where our DFT code's match a calculation with all the electrons."}, "notes": ["Sites are numbered by element in the order of the structure's list, and are given only where an element's atoms differ by 0.05 e or more.", "A Bader charge is not an oxidation state: in a salt it's usually smaller, and in an alloy it also counts how the atoms share the space.", "Our own script averages the atoms' charges, and gives any maximum of the density on a bond between two like atoms of a non-metal or metalloid to those atoms.", "The remaining notes are on the crystal's structure and ground state.", "r²SCAN+U can choose the wrong magnetic order, or give one to a crystal that really has none.", "A U can give moments to a compound with one d electron that really has none, as it does the metal SrVO₃, and VO₂, whose ions really pair."], "structure": {"cell": {"a": 5.225, "c": 13.781}, "sites": [["Mg", "3a", 0, 0, 0], ["Ti", "3b", 0, 0, 0.5], ["Ti", "6c", 0, 0, 0.3106], ["O", "18f", -0.003, 0.303, 0.4094]], "relaxed_in": "r²SCAN+U (U = 1.4 eV on Ti)", "starting_structure": "a calculated one from the Alexandria database"}, "values": {"mean_charges_e": {"Mg": 1.76, "Ti": 2.15, "O": -1.37}, "charges_of_unlike_sites_e": {"Ti1": 2.21, "Ti2": 2.11}, "mean_basin_volumes_Å3": {"Mg": 4.6, "Ti": 7.7, "O": 13.5}}, "ground_state": {"method": "r²SCAN+U", "program": "our DFT code", "energy_above_hull_meV_per_atom": 79, "magnetic_order": "antiferromagnetic"}, "notes_on_the_results": {"notes": ["The remaining notes are on the crystal's structure and ground state.", "Another structure of this formula, one from the Materials Project in space group Cm, lies 30 meV per atom below the crystal."]}, "run_times": {"this_property": ["Our DFT code, r²SCAN+U single point with Bader charges (20 atoms, 196 k-points, spin-polarised): 33 s on 16 vCPUs (AMD EPYC)."]}}